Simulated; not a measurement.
{"material": "amorphous SiO₂/largely crystalline HfO₂ with an oxide layer of 75% Nb and 25% Sn", "family": "dipole layers between amorphous silica and largely crystalline hafnia", "design": {"dopant": "Nb", "codopant": "Sn", "share": 25}, "added_cations_1e14_per_cm2": {"Nb": 5.44, "Sn": 1.81}, "method": "Learned potentials made this structure. NEP89 quenched the two films, and PET-MAD relaxed them, and then, with every mass set to 25 u, melted the middle of the stack at 5000 K, held it at 3200 K for 4.5 ps, cooled it to 1400 K in 9 ps and then to 100 K, and relaxed it. r²SCAN at 500 eV (PAW, Γ point, dipole correction) then relaxed it for up to 12 steps, towards 0.12 eV/Å. Atoms tagged 0 stayed where the potentials put them, and those tagged 2 moved as one body. The undoped stacks' and crystalline oxides' values were calculated beforehand in the DFT code, with the same PAW files. A threshold shift is the vacuum step of a blank, which is the same stack with a layer of HfO₂, less this stack's.", "check_against_measurements": "This method missed its check: for six elements, differences between mean shifts were 0.32 V off, where 0.25 was allowed and predicting no change gives 0.44. That supports a large change's direction, and not its size. The other quantities are unchecked. No measured shift was compared for Nb. No measured shift was compared for Sn.", "limits": "There is no silicon channel, gate metal or fixed charge, and the layer was put at the interface by hand. The potentials have no explicit long-range electrostatics. PET-MAD's energies favour large dipoles more than r²SCAN's do, so it probably exaggerates differences between layers. The slab's free faces can set its gap. The melt's height is fixed by an assumed volume for each oxide, which the added thickness mostly repeats.", "note": "This is one small glass. Its step scatters from glass to glass by 0.6 to 1.2 V, depending on the layer, so only the mean of many is a prediction. A state's shares are as the DFT code divides it among the atoms, and another division would give other shares.", "zero_of_the_shifts": "The blank only adds HfO₂ to HfO₂, which should shift nothing, yet its vacuum step lies 0.26 ± 0.05 V from that of the stack with no layer, for an unknown cause. So the zero of these shifts is unsure by about that much, and those from the blank were mostly more negative than the measured ones. This layer's mean shift is negative from the blank and positive from the stack with no layer, so the calculation doesn't show which way it moves a threshold.", "threshold_shift_of_all_cells_V": {"mean": -0.261, "standard_error": 0.077, "cells": 123, "mean_from_the_stack_with_no_layer": 0.012}, "r2SCAN": {"vacuum_step_hafnia_less_silica_eV": -0.214, "slab_gap_eV": 3.326, "highest_filled_state_shares": {"Si": 0.0, "O": 0.96, "Hf": 0.04, "Nb": 0.0, "Sn": 0.0}, "lowest_empty_state_shares": {"Si": 0.01, "O": 0.31, "Hf": 0.01, "Nb": 0.67, "Sn": 0.0}, "threshold_shift_V": -1.868, "largest_force_left_eV_per_angstrom": 0.111, "dopants": {"Nb": {"effective_coordination_number": 4.62, "oxygen_bond_angstrom": 1.913, "share_of_its_oxygens_on_Si": 0.24, "share_of_its_oxygens_on_Hf": 0.56}, "Sn": {"effective_coordination_number": 5.5, "oxygen_bond_angstrom": 2.051, "share_of_its_oxygens_on_Si": 0.36, "share_of_its_oxygens_on_Hf": 0.55}}, "Si_O_Si_bridges": 42, "oxygens_on_one_Si": 11, "O_O_bonds": 0}, "structure_from_the_learned_potentials": {"cell_angstrom": [10.5, 10.5, 30.0], "elements": "Si Si Si O O Si O Si O O O O O Si O Si O Si O O O Si O O Si O O O O O Si Si Si O Si Si O Si O O O O Si O Si O O O O O Si Si O O O Si Si O O O Si O O Si O O O O O O O O Hf O O O Hf O O O O O O O O O O O Hf Hf O O O O Hf O Hf Hf Hf Hf Hf O O O O Hf O Hf O Hf Hf O O O O Hf O O Hf O Hf Hf Hf O O Hf Hf O Hf Hf O O O O Hf O O O O O O O O O O O O O O O Nb O O O Sn Nb O Nb Nb O O O O Sn Nb O O O O Nb O", "tags": "100000100111101010100010000011111100110000011010001111111110111101101000122212212212222111111221112121211212122211211122211221112212212111221221111111111111111111111111111", "positions_angstrom": [[4.914, 5.381, 11.711], [4.351, 6.326, 8.976], [2.448, 8.462, 8.127], [2.838, 4.144, 6.287], [7.627, 9.33, 5.43], [5.653, 1.527, 7.877], [5.063, 0.86, 9.202], [7.677, 0.293, 6.124], [6.146, 0.677, 6.557], [2.351, 4.926, 13.248], [6.448, 7.61, 11.71], [4.148, 6.27, 10.587], [0.271, 7.713, 13.736], [7.079, 5.138, 6.23], [7.265, 9.761, 10.454], [1.261, 4.443, 6.537], [1.831, 4.109, 10.686], [0.442, 7.311, 6.478], [4.709, 9.276, 10.73], [1.574, 8.473, 6.744], [0.241, 3.421, 5.736], [9.214, 2.897, 6.052], [7.668, 2.795, 11.437], [8.537, 1.519, 5.393], [8.112, 7.9, 6.06], [5.745, 7.101, 8.818], [7.882, 7.853, 7.68], [10.353, 6.924, 7.929], [9.826, 3.655, 10.11], [9.244, 10.154, 12.17], [0.104, 7.512, 9.435], [8.84, 9.926, 10.647], [7.534, 6.426, 11.604], [0.278, 6.117, 10.233], [7.291, 6.694, 8.67], [4.309, 4.074, 6.966], [6.219, 9.885, 12.882], [6.123, 9.15, 11.474], [3.362, 9.729, 8.475], [4.557, 2.524, 7.278], [8.149, 4.062, 5.668], [8.451, 0.153, 7.542], [8.473, 1.536, 8.41], [9.62, 8.724, 9.951], [3.961, 10.379, 9.827], [7.405, 5.312, 7.821], [1.492, 8.332, 9.421], [3.285, 7.091, 8.042], [7.002, 2.208, 8.48], [9.685, 7.836, 5.625], [1.67, 8.183, 14.413], [9.172, 2.544, 11.047], [8.089, 6.53, 10.056], [4.232, 3.911, 11.619], [10.09, 2.085, 12.259], [10.224, 0.644, 13.043], [2.585, 0.849, 12.356], [9.09, 1.089, 9.935], [1.206, 0.09, 12.738], [4.376, 4.826, 8.4], [2.643, 3.868, 12.082], [5.024, 5.825, 13.24], [2.3, 2.401, 12.601], [0.628, 4.596, 9.751], [0.984, 4.418, 8.157], [2.877, 0.606, 10.761], [2.992, 7.873, 13.538], [9.368, 2.627, 7.65], [7.355, 1.492, 13.682], [7.318, 6.586, 5.495], [1.026, 5.926, 5.899], [5.529, 4.662, 6.04], [3.842, 10.086, 20.146], [3.742, 6.364, 22.784], [6.229, 1.117, 24.543], [3.742, 9.863, 22.786], [6.043, 2.905, 20.365], [6.272, 6.364, 22.587], [1.024, 6.36, 22.608], [6.464, 1.248, 16.019], [6.228, 4.615, 24.541], [3.43, 1.11, 24.604], [5.172, 1.081, 20.964], [8.669, 8.111, 24.607], [0.984, 4.61, 24.564], [6.229, 8.12, 24.537], [8.998, 2.857, 22.792], [2.014, 6.981, 15.598], [0.732, 9.809, 20.405], [7.185, 9.371, 20.654], [5.173, 8.383, 20.866], [7.307, 4.738, 20.384], [2.155, 6.182, 18.696], [6.271, 9.87, 22.583], [2.281, 6.361, 24.187], [9.88, 6.174, 15.9], [0.844, 6.152, 20.406], [9.026, 0.963, 19.044], [10.116, 1.108, 23.087], [0.118, 10.101, 16.486], [7.522, 9.862, 24.171], [9.357, 3.286, 16.773], [1.026, 9.862, 22.606], [4.876, 3.149, 18.856], [4.856, 4.631, 20.962], [2.28, 2.859, 24.187], [7.746, 2.515, 19.361], [10.113, 4.608, 23.089], [0.02, 7.933, 20.976], [7.522, 6.361, 24.174], [2.281, 9.861, 24.188], [8.998, 9.859, 22.79], [10.172, 5.801, 18.647], [6.294, 8.176, 17.387], [6.273, 2.86, 22.584], [8.321, 1.976, 15.573], [7.71, 3.821, 14.544], [9.049, 9.862, 20.222], [7.521, 2.858, 24.173], [3.429, 8.111, 24.603], [4.86, 4.613, 23.068], [3.61, 4.637, 19.201], [6.091, 6.367, 20.402], [1.026, 2.855, 22.605], [3.744, 2.862, 22.788], [5.911, 10.132, 17.274], [8.732, 4.377, 19.029], [10.09, 4.654, 20.92], [4.859, 8.115, 23.065], [4.861, 1.113, 23.067], [5.156, 2.589, 13.842], [0.985, 8.112, 24.564], [8.668, 4.608, 24.605], [5.029, 9.812, 15.428], [10.114, 8.111, 23.089], [8.819, 0.631, 17.05], [10.319, 1.252, 20.972], [9.118, 8.853, 15.51], [0.985, 1.112, 24.564], [8.671, 1.107, 24.606], [8.571, 6.444, 12.784], [8.999, 6.36, 22.795], [3.428, 4.612, 24.602], [10.254, 2.814, 19.0], [9.784, 0.848, 14.575], [1.113, 1.502, 16.343], [3.809, 0.402, 13.278], [2.397, 8.769, 20.118], [1.466, 4.581, 16.458], [2.183, 3.142, 18.62], [0.909, 6.472, 17.203], [4.621, 5.784, 16.01], [6.549, 5.075, 11.522], [6.959, 10.479, 19.023], [1.275, 2.682, 20.492], [5.484, 0.56, 14.189], [2.216, 4.54, 20.736], [6.732, 3.236, 13.158], [0.793, 3.048, 17.209], [7.444, 5.284, 17.706], [0.368, 0.074, 18.524], [5.019, 6.085, 18.752], [2.329, 0.894, 20.522], [3.472, 6.11, 14.408], [9.089, 7.236, 14.659], [0.523, 8.235, 17.384], [4.279, 10.289, 18.275], [7.226, 6.747, 15.248], [7.619, 7.565, 20.19], [6.245, 6.404, 16.794], [1.527, 9.555, 15.206]]}, "structure_after_r2SCAN": {"cell_angstrom": [10.5, 10.5, 30.0], "elements": "Si Si Si O O Si O Si O O O O O Si O Si O Si O O O Si O O Si O O O O O Si Si Si O Si Si O Si O O O O Si O Si O O O O O Si Si O O O Si Si O O O Si O O Si O O O O O O O O Hf O O O Hf O O O O O O O O O O O Hf Hf O O O O Hf O Hf Hf Hf Hf Hf O O O O Hf O Hf O Hf Hf O O O O Hf O O Hf O Hf Hf Hf O O Hf Hf O Hf Hf O O O O Hf O O O O O O O O O O O O O O O Nb O O O Sn Nb O Nb Nb O O O O Sn Nb O O O O Nb O", "tags": "100000100111101010100010000011111100110000011010001111111110111101101000122212212212222111111221112121211212122211211122211221112212212111221221111111111111111111111111111", "positions_angstrom": [[4.844, 5.311, 11.659], [4.351, 6.326, 8.976], [2.448, 8.462, 8.127], [2.838, 4.144, 6.287], [7.627, 9.33, 5.43], [5.653, 1.527, 7.877], [5.058, 0.866, 9.204], [7.677, 0.293, 6.124], [6.146, 0.677, 6.557], [2.294, 4.826, 13.211], [6.386, 7.542, 11.671], [4.084, 6.244, 10.57], [0.149, 7.538, 13.684], [7.079, 5.138, 6.23], [7.229, 9.695, 10.429], [1.261, 4.443, 6.537], [1.778, 4.029, 10.661], [0.442, 7.311, 6.478], [4.681, 9.279, 10.73], [1.574, 8.473, 6.744], [0.241, 3.421, 5.736], [9.214, 2.897, 6.052], [7.635, 2.782, 11.46], [8.537, 1.519, 5.393], [8.112, 7.9, 6.06], [5.745, 7.101, 8.818], [7.882, 7.853, 7.68], [10.353, 6.924, 7.929], [9.778, 3.632, 10.102], [9.184, 10.104, 12.14], [0.107, 7.496, 9.439], [8.798, 9.89, 10.62], [7.452, 6.343, 11.565], [0.267, 6.093, 10.225], [7.291, 6.694, 8.67], [4.309, 4.074, 6.966], [6.216, 9.777, 12.894], [6.092, 9.093, 11.468], [3.362, 9.729, 8.475], [4.557, 2.524, 7.278], [8.149, 4.062, 5.668], [8.451, 0.153, 7.542], [8.473, 1.536, 8.41], [9.608, 8.713, 9.913], [3.95, 10.382, 9.822], [7.405, 5.312, 7.821], [1.494, 8.315, 9.42], [3.285, 7.091, 8.042], [7.002, 2.208, 8.48], [9.685, 7.836, 5.625], [1.537, 8.023, 14.364], [9.127, 2.526, 11.055], [8.081, 6.514, 10.053], [4.17, 3.836, 11.557], [10.063, 2.032, 12.232], [10.168, 0.584, 13.01], [2.519, 0.77, 12.301], [9.05, 1.065, 9.93], [1.141, 0.013, 12.682], [4.376, 4.826, 8.4], [2.59, 3.776, 12.048], [4.961, 5.706, 13.199], [2.256, 2.318, 12.584], [0.589, 4.565, 9.745], [0.984, 4.418, 8.157], [2.811, 0.597, 10.695], [2.876, 7.747, 13.493], [9.368, 2.627, 7.65], [7.243, 1.423, 13.621], [7.318, 6.586, 5.495], [1.026, 5.926, 5.899], [5.529, 4.662, 6.04], [3.531, 9.864, 20.106], [3.432, 6.166, 22.707], [5.919, 0.92, 24.466], [3.432, 9.666, 22.709], [5.806, 2.713, 20.284], [5.961, 6.167, 22.51], [0.714, 6.162, 22.53], [6.287, 1.083, 15.959], [5.918, 4.418, 24.464], [3.119, 0.913, 24.527], [4.931, 0.854, 20.867], [8.359, 7.914, 24.53], [0.673, 4.413, 24.487], [5.919, 7.923, 24.46], [8.688, 2.66, 22.715], [1.898, 6.826, 15.547], [0.42, 9.6, 20.356], [6.852, 9.25, 20.542], [4.858, 8.184, 20.794], [7.042, 4.563, 20.333], [1.982, 6.031, 18.677], [5.961, 9.673, 22.506], [1.97, 6.164, 24.11], [9.754, 6.017, 15.847], [0.612, 5.984, 20.344], [8.77, 0.788, 18.96], [9.806, 0.911, 23.01], [-0.029, 9.94, 16.437], [7.212, 9.665, 24.094], [9.221, 3.13, 16.671], [0.715, 9.665, 22.529], [4.68, 2.965, 18.757], [4.568, 4.426, 20.876], [1.97, 2.662, 24.11], [7.537, 2.366, 19.303], [9.803, 4.411, 23.012], [-0.297, 7.73, 20.896], [7.211, 6.164, 24.097], [1.97, 9.664, 24.11], [8.688, 9.662, 22.713], [10.013, 5.609, 18.567], [6.032, 8.039, 17.354], [5.963, 2.663, 22.507], [8.169, 1.828, 15.522], [7.5, 3.735, 14.574], [8.73, 9.706, 20.169], [7.211, 2.661, 24.096], [3.119, 7.914, 24.526], [4.55, 4.416, 22.991], [3.384, 4.427, 19.131], [5.837, 6.193, 20.341], [0.716, 2.658, 22.528], [3.434, 2.665, 22.711], [5.589, 9.969, 17.212], [8.535, 4.222, 19.042], [9.793, 4.505, 20.84], [4.549, 7.918, 22.988], [4.551, 0.916, 22.99], [5.02, 2.464, 13.808], [0.675, 7.915, 24.487], [8.357, 4.411, 24.528], [4.828, 9.67, 15.327], [9.804, 7.914, 23.012], [8.664, 0.484, 16.949], [10.031, 1.072, 20.884], [9.01, 8.725, 15.427], [0.675, 0.915, 24.487], [8.361, 0.91, 24.529], [8.45, 6.276, 12.77], [8.689, 6.163, 22.718], [3.118, 4.415, 24.525], [10.052, 2.648, 18.921], [9.682, 0.769, 14.519], [0.983, 1.334, 16.313], [3.763, 0.272, 13.15], [2.083, 8.551, 20.076], [1.37, 4.42, 16.446], [1.992, 2.895, 18.589], [0.774, 6.305, 17.153], [4.508, 5.592, 15.942], [6.455, 5.02, 11.404], [6.717, 10.363, 18.881], [1.025, 2.472, 20.428], [5.384, 0.452, 14.155], [1.932, 4.328, 20.666], [6.587, 3.17, 13.15], [0.627, 2.883, 17.152], [7.29, 5.164, 17.689], [0.117, -0.124, 18.486], [4.81, 5.874, 18.668], [2.049, 0.688, 20.509], [3.392, 6.011, 14.367], [8.954, 7.086, 14.622], [0.371, 8.066, 17.318], [3.967, 10.058, 18.228], [7.1, 6.644, 15.254], [7.308, 7.443, 20.105], [6.088, 6.258, 16.776], [1.373, 9.403, 15.139]]}, "run_times": ["melt and quench of 2 cells with the learned potential PET-MAD, 64 runs (171 atoms): 3,361 to 6,929 s each on 4 vCPUs (AMD EPYC, Intel Xeon).", "r²SCAN relaxation, 128 runs (171 atoms): 155 to 892 s each on 16 vCPUs (AMD EPYC, Intel Xeon).", "HSE06 single point, 4 runs (171 atoms): 633 to 824 s each on 16 vCPUs (AMD EPYC, Intel Xeon)."]}